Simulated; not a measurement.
{"formula": "Na2S5", "space_group": "Pnma", "property": "Seebeck coefficient against doping and temperature", "of": {"carriers": "holes"}, "method": {"name": "Boltzmann equation at a constant relaxation time, on HSE06's bands with spin–orbit coupling, as our own script fitted them to its levels and r²SCAN's", "program": "The DFT code and BoltzTraP2 26.3.1", "known_error": "In our only tests with gaps over 1 eV in r²SCAN, on three oxides and TiCoSb, whose gaps reach 2.2 eV, it fell short of all 14 measured coefficients, typically by a third. Our checks add no k-points between the lines that a note describes, so a value can occasionally be off by several times what they show, above all where many bands cross near an edge, as in a supercell."}, "notes": ["Each mass is that of one parabolic band with as many holes and the same conductivity or Seebeck coefficient.", "The values without an axis are for grains of all orientations side by side.", "While one sign of carrier conducts, the coefficient depends on how the relaxation time changes with energy, and not on its length. The second set of values has scattering in proportion to the density of states, which in doped crystals missed measurements by more, nearly always falling short, and sometimes had the wrong sign.", "The highest power factor is sought among the dopings of 10¹⁷ to 10²¹ per cm³ that give the coefficient the carriers' own sign, and leave the Fermi level within 0.5 eV of the gap.", "Doping only moves the Fermi level in the static crystal's bands, which is crude at 10²¹ per cm³. Phonon drag and polarons are left out, and whether the crystal can be so doped or so heated isn't calculated.", "The remaining notes are on the crystal's structure and ground state.", "The gap in r²SCAN is typically 20 to 30% too narrow, by our tests."], "structure": {"cell": {"a": 7.689, "b": 14.558, "c": 5.806}, "sites": [["Na", "4a", 0, 0, 0], ["Na", "4c", 0.0542, 0.25, 0.2085], ["S", "4c", 0.3591, 0.25, 0.7252], ["S", "8d", 0.0424, 0.6342, 0.3877], ["S", "8d", 0.2031, 0.6027, 0.6617]], "relaxed_in": "r²SCAN", "starting_structure": "a measured one from the Crystallography Open Database"}, "values": {"net_doping_per_cm3": [1e+18, 1e+19, 1e+20, 1e+21], "seebeck_coefficient_microvolt_per_K": {"300 K": [639, 441, 247, 79], "600 K": [719, 520, 323, 137], "900 K": [764, 565, 368, 176]}, "seebeck_coefficient_with_scattering_by_density_of_states_microvolt_per_K": {"300 K": [587, 389, 198, 35], "600 K": [668, 470, 273, 88], "900 K": [717, 518, 321, 131]}, "seebeck_coefficient_by_axis_microvolt_per_K": {"a": {"300 K": [642, 444, 250, 89], "600 K": [731, 532, 336, 152], "900 K": [780, 581, 384, 193]}, "b": {"300 K": [636, 438, 243, 70], "600 K": [704, 506, 308, 115], "900 K": [740, 542, 343, 146]}, "c": {"300 K": [643, 446, 254, 87], "600 K": [735, 537, 341, 158], "900 K": [787, 589, 391, 201]}}, "conductivity_over_relaxation_time_1e18_per_ohm_m_s": {"300 K": [0.015, 0.15, 1.4, 12], "600 K": [0.011, 0.11, 1.1, 9.3], "900 K": [0.0087, 0.087, 0.85, 7.5]}, "conductivity_over_relaxation_time_by_axis_1e18_per_ohm_m_s": {"a": {"300 K": [0.011, 0.11, 1.1, 9.4], "600 K": [0.0092, 0.092, 0.9, 8.0], "900 K": [0.0075, 0.075, 0.75, 6.8]}, "b": {"300 K": [0.023, 0.23, 2.3, 18], "600 K": [0.017, 0.17, 1.6, 13], "900 K": [0.012, 0.12, 1.1, 9.4]}, "c": {"300 K": [0.0097, 0.097, 0.95, 8.5], "600 K": [0.0081, 0.081, 0.8, 7.1], "900 K": [0.0068, 0.068, 0.68, 6.3]}}, "fermi_level_below_the_valence_band_top_eV": {"300 K": [-0.13, -0.07, 0.0, 0.1], "600 K": [-0.32, -0.2, -0.08, 0.07], "900 K": [-0.53, -0.35, -0.17, 0.03]}, "conductivity_mass_in_electron_masses": {"300 K": [1.9, 1.9, 2.0, 2.4], "600 K": [2.5, 2.5, 2.5, 3.0], "900 K": [3.2, 3.3, 3.3, 3.8]}, "seebeck_mass_in_electron_masses": {"300 K": [3.1, 3.1, 3.1, 2.7], "600 K": [2.9, 2.9, 2.8, 2.7], "900 K": [2.7, 2.7, 2.7, 2.6]}, "highest_power_factor_over_relaxation_time_1e10_W_per_m_K2_s": {"300 K": 11, "600 K": 19, "900 K": 23}, "doping_at_that_power_factor_per_cm3": {"300 K": 3e+20, "600 K": 6e+20, "900 K": 9e+20}, "seebeck_coefficient_at_that_power_factor_microvolt_per_K": {"300 K": 160, "600 K": 178, "900 K": 185}, "gap_of_these_bands_eV": 2.8}, "ground_state": {"method": "r²SCAN", "program": "dft", "energy_above_hull_meV_per_atom": 0, "magnetic_order": "none"}, "notes_on_the_results": {"notes": ["The bands are r²SCAN's, corrected by a fit to HSE06's own levels at 35 k-points. Near the edges the fit misses a point that is left out of it by about 6 meV, on average.", "The bands have a gap of 2.80 eV, against a gap of 2.00 eV in r²SCAN with spin–orbit coupling.", "The sums count the calculated bands' states within 1.2 eV of the band edges, with BoltzTraP2's limit on the Fermi function's argument (fd._FD_XMAX) set to 60. For the second set, our script finds the mean squared velocity at each energy in bins of 0.005 meV, on up to eight randomly shifted k-meshes.", "BoltzTraP2 interpolated the bands from 594 k-points that symmetry leaves distinct, and misses further points near the edges by about 1 meV. The crystal's lattice planes lie up to 14.6 Å apart, so each k-point near a band edge was put on a line of 16 across the zone, at right angles to those planes. As a check, the sums were repeated with lines of half as many, and with a Fourier series that is smoother from one line to the next, each time with other random shifts. That changes the given tables of Seebeck coefficients and conductivities by 4% or less, with a coefficient's size taken as at least 86 μV/K and at most 500."]}, "run_times": {"this_property": ["r²SCAN+SOC single point with band energies, 7 runs (28 atoms, 18 k-points): from 19 s (bands at 5 k-points) to 89 s (bands at 44 k-points) on 16 vCPUs (Intel Xeon), summing to 6.5 min.", "Gaussian-process model of a hybrid's correction to the bands, 3 runs: 2 s each on 4 vCPUs (AMD EPYC), summing to 6 s.", "HSE06+SOC single point with band energies, 4 runs (28 atoms, 8 k-points, light settings): from 1.7 min (bands at 6 k-points) to 3.6 min (bands at 9 k-points) on 32 vCPUs (Intel Xeon), summing to 10 min.", "r²SCAN+SOC single point with band energies, 7 runs (28 atoms, 18 k-points): from 65 s (bands at 68 k-points) to 6.9 min (bands at 67 k-points) on 16 vCPUs (Intel Xeon), summing to 24 min.", "BoltzTraP2, band interpolation and Boltzmann transport, 3 runs (28 atoms, 18 bands): from 22 s (317 irreducible k-points) to 30 s (594 irreducible k-points) on 4 vCPUs (AMD EPYC), summing to 77 s.", "Together these used 14 vCPU-hours."]}}